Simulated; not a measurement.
{"series": "recombinative desorption, as the cover of the other sites changes (reaction: H* + H* → H₂(g); crystal: Ge; face: (001)-2×1; at the two atoms of one dimer (Ge–H and Si–H))", "what_changes": "the cover of the other sites", "about": "These values are gathered from the members' own records, and the series may have further members that aren't given here. A pair of members is compared in the methods that have both. The methods disagree on it if two put it in opposite orders, each by more than any stated margin, and it's otherwise too close to tell if one is within that margin. Signs are counted likewise. A percentage is null where the mean size is within the margin. Agreement between methods doesn't show that they're right.", "quantities": [{"quantity": "the barrier from the lowest earlier minimum on the surface to the saddle, in eV", "methods_and_checks": [{"for": ["H"], "about": "Plane-wave PAW DFT on slabs in the DFT code, with no zero-point terms. A learned potential proposed the structures, r²SCAN+rVV10 converged them, and any other method is a single point on those. This sort of step missed our check against measurements. Against 6 measured barriers to the desorption of H₂ from Si, Ge and diamond, and of HCl and HBr from Ge, with zero-point terms added and the lowest of our mechanisms for each, r²SCAN+rVV10 was off by 0.33 eV on average (15% of their mean size), and too high in 4. On the same structures the error was 0.34 eV (15%) in HSE06-D3(BJ), 0.43 eV (19%) in rev-vdW-DF2, 0.49 eV (21%) in RPBE. Of 8 differences over 0.3 eV between those cases, r²SCAN+rVV10 had the right sign in 8, and was off by 0.63 eV (39%) on average. Most of the references rest on desorption peaks with an assumed prefactor, and are uncertain by about 15%. The largest misses, on diamond, are each for one mechanism. RPBE has no dispersion term, so can put a state that dispersion binds, as it does a large adsorbed molecule, far too high. The methods' agreement is therefore also counted without it. A value “on a cluster” is a hybrid's on the slab, corrected to the named method on a cluster that is cut from it, and so isn't independent of that hybrid's."}, {"for": ["none"], "about": "Plane-wave PAW DFT on slabs in the DFT code, with no zero-point terms. A learned potential proposed the structures, r²SCAN+rVV10 converged them, and any other method is a single point on those. This sort of step missed our check against measurements. Against 6 measured barriers to the desorption of H₂ from Si, Ge and diamond, and of HCl and HBr from Ge, with zero-point terms added and the lowest of our mechanisms for each, r²SCAN+rVV10 was off by 0.33 eV on average (15% of their mean size), and too high in 4. On the same structures the error was 0.34 eV (15%) in HSE06-D3(BJ), 0.43 eV (19%) in rev-vdW-DF2, 0.49 eV (21%) in RPBE. Of 8 differences over 0.3 eV between those cases, r²SCAN+rVV10 had the right sign in 8, and was off by 0.63 eV (39%) on average. Most of the references rest on desorption peaks with an assumed prefactor, and are uncertain by about 15%. The largest misses, on diamond, are each for one mechanism. RPBE has no dispersion term, so can put a state that dispersion binds, as it does a large adsorbed molecule, far too high. The methods' agreement is therefore also counted without it."}], "members": [{"member": "H", "note": "Its own record lists a doubt.", "r²SCAN+rVV10": 2.22, "HSE06-D3(BJ)": 2.22, "rev-vdW-DF2": 1.96, "RPBE": 2.0, "ωB97M-V on a cluster": 2.45}, {"member": "none", "note": "Its own record lists a doubt.", "r²SCAN+rVV10": 2.01, "HSE06-D3(BJ)": 2.0, "rev-vdW-DF2": 1.76, "RPBE": 1.78}], "agreement": {"margin": 0.03, "all methods but RPBE and ωB97M-V on a cluster": {"on_each_member's_sign": {"agree": 2, "disagree": 0}, "on_each_pair's_order": {"agree": 1, "disagree": 0}}, "all methods": {"on_each_member's_sign": {"agree": 2, "disagree": 0}, "on_each_pair's_order": {"agree": 1, "disagree": 0}}, "HSE06-D3(BJ) against r²SCAN+rVV10": {"on_each_member's_sign": {"agree": 2, "disagree": 0}, "on_each_pair's_order": {"agree": 1, "disagree": 0}, "mean_difference": -0.005, "mean_absolute_difference_as_percent_of_the_mean_size": 0.2, "mean_absolute_difference_in_changes_between_members_as_percent_of_their_mean_size": 4.8}, "rev-vdW-DF2 against r²SCAN+rVV10": {"on_each_member's_sign": {"agree": 2, "disagree": 0}, "on_each_pair's_order": {"agree": 1, "disagree": 0}, "mean_difference": -0.255, "mean_absolute_difference_as_percent_of_the_mean_size": 12.1, "mean_absolute_difference_in_changes_between_members_as_percent_of_their_mean_size": 4.8}, "RPBE against r²SCAN+rVV10": {"on_each_member's_sign": {"agree": 2, "disagree": 0}, "on_each_pair's_order": {"agree": 1, "disagree": 0}, "mean_difference": -0.225, "mean_absolute_difference_as_percent_of_the_mean_size": 10.6, "mean_absolute_difference_in_changes_between_members_as_percent_of_their_mean_size": 4.8}}}, {"quantity": "the largest rise on the whole way from the reactants to the products, any desorption included, in eV", "methods_and_checks": [{"for": ["H"], "about": "Plane-wave PAW DFT on slabs in the DFT code, with no zero-point terms. A learned potential proposed the structures, r²SCAN+rVV10 converged them, and any other method is a single point on those. This sort of step missed our check against measurements. Against 6 measured barriers to the desorption of H₂ from Si, Ge and diamond, and of HCl and HBr from Ge, with zero-point terms added and the lowest of our mechanisms for each, r²SCAN+rVV10 was off by 0.33 eV on average (15% of their mean size), and too high in 4. On the same structures the error was 0.34 eV (15%) in HSE06-D3(BJ), 0.43 eV (19%) in rev-vdW-DF2, 0.49 eV (21%) in RPBE. Of 8 differences over 0.3 eV between those cases, r²SCAN+rVV10 had the right sign in 8, and was off by 0.63 eV (39%) on average. Most of the references rest on desorption peaks with an assumed prefactor, and are uncertain by about 15%. The largest misses, on diamond, are each for one mechanism. RPBE has no dispersion term, so can put a state that dispersion binds, as it does a large adsorbed molecule, far too high. The methods' agreement is therefore also counted without it. A value “on a cluster” is a hybrid's on the slab, corrected to the named method on a cluster that is cut from it, and so isn't independent of that hybrid's."}, {"for": ["none"], "about": "Plane-wave PAW DFT on slabs in the DFT code, with no zero-point terms. A learned potential proposed the structures, r²SCAN+rVV10 converged them, and any other method is a single point on those. This sort of step missed our check against measurements. Against 6 measured barriers to the desorption of H₂ from Si, Ge and diamond, and of HCl and HBr from Ge, with zero-point terms added and the lowest of our mechanisms for each, r²SCAN+rVV10 was off by 0.33 eV on average (15% of their mean size), and too high in 4. On the same structures the error was 0.34 eV (15%) in HSE06-D3(BJ), 0.43 eV (19%) in rev-vdW-DF2, 0.49 eV (21%) in RPBE. Of 8 differences over 0.3 eV between those cases, r²SCAN+rVV10 had the right sign in 8, and was off by 0.63 eV (39%) on average. Most of the references rest on desorption peaks with an assumed prefactor, and are uncertain by about 15%. The largest misses, on diamond, are each for one mechanism. RPBE has no dispersion term, so can put a state that dispersion binds, as it does a large adsorbed molecule, far too high. The methods' agreement is therefore also counted without it."}], "members": [{"member": "H", "note": "Its own record lists a doubt.", "r²SCAN+rVV10": 2.22, "HSE06-D3(BJ)": 2.22, "rev-vdW-DF2": 1.96, "RPBE": 2.0, "ωB97M-V on a cluster": 2.45}, {"member": "none", "note": "Its own record lists a doubt.", "r²SCAN+rVV10": 2.01, "HSE06-D3(BJ)": 2.0, "rev-vdW-DF2": 1.76, "RPBE": 1.78}], "agreement": {"margin": 0.03, "all methods but RPBE and ωB97M-V on a cluster": {"on_each_member's_sign": {"agree": 2, "disagree": 0}, "on_each_pair's_order": {"agree": 1, "disagree": 0}}, "all methods": {"on_each_member's_sign": {"agree": 2, "disagree": 0}, "on_each_pair's_order": {"agree": 1, "disagree": 0}}, "HSE06-D3(BJ) against r²SCAN+rVV10": {"on_each_member's_sign": {"agree": 2, "disagree": 0}, "on_each_pair's_order": {"agree": 1, "disagree": 0}, "mean_difference": -0.005, "mean_absolute_difference_as_percent_of_the_mean_size": 0.2, "mean_absolute_difference_in_changes_between_members_as_percent_of_their_mean_size": 4.8}, "rev-vdW-DF2 against r²SCAN+rVV10": {"on_each_member's_sign": {"agree": 2, "disagree": 0}, "on_each_pair's_order": {"agree": 1, "disagree": 0}, "mean_difference": -0.255, "mean_absolute_difference_as_percent_of_the_mean_size": 12.1, "mean_absolute_difference_in_changes_between_members_as_percent_of_their_mean_size": 4.8}, "RPBE against r²SCAN+rVV10": {"on_each_member's_sign": {"agree": 2, "disagree": 0}, "on_each_pair's_order": {"agree": 1, "disagree": 0}, "mean_difference": -0.225, "mean_absolute_difference_as_percent_of_the_mean_size": 10.6, "mean_absolute_difference_in_changes_between_members_as_percent_of_their_mean_size": 4.8}}}, {"quantity": "the reaction energy, in eV", "methods_and_checks": [{"for": ["H"], "about": "Plane-wave PAW DFT on slabs in the DFT code, with no zero-point terms. A learned potential proposed the structures, r²SCAN+rVV10 converged them, and any other method is a single point on those. This sort of step missed our check against measurements. Against 6 measured barriers to the desorption of H₂ from Si, Ge and diamond, and of HCl and HBr from Ge, with zero-point terms added and the lowest of our mechanisms for each, r²SCAN+rVV10 was off by 0.33 eV on average (15% of their mean size), and too high in 4. On the same structures the error was 0.34 eV (15%) in HSE06-D3(BJ), 0.43 eV (19%) in rev-vdW-DF2, 0.49 eV (21%) in RPBE. Of 8 differences over 0.3 eV between those cases, r²SCAN+rVV10 had the right sign in 8, and was off by 0.63 eV (39%) on average. Most of the references rest on desorption peaks with an assumed prefactor, and are uncertain by about 15%. The largest misses, on diamond, are each for one mechanism. RPBE has no dispersion term, so can put a state that dispersion binds, as it does a large adsorbed molecule, far too high. The methods' agreement is therefore also counted without it. A value “on a cluster” is a hybrid's on the slab, corrected to the named method on a cluster that is cut from it, and so isn't independent of that hybrid's."}, {"for": ["none"], "about": "Plane-wave PAW DFT on slabs in the DFT code, with no zero-point terms. A learned potential proposed the structures, r²SCAN+rVV10 converged them, and any other method is a single point on those. This sort of step missed our check against measurements. Against 6 measured barriers to the desorption of H₂ from Si, Ge and diamond, and of HCl and HBr from Ge, with zero-point terms added and the lowest of our mechanisms for each, r²SCAN+rVV10 was off by 0.33 eV on average (15% of their mean size), and too high in 4. On the same structures the error was 0.34 eV (15%) in HSE06-D3(BJ), 0.43 eV (19%) in rev-vdW-DF2, 0.49 eV (21%) in RPBE. Of 8 differences over 0.3 eV between those cases, r²SCAN+rVV10 had the right sign in 8, and was off by 0.63 eV (39%) on average. Most of the references rest on desorption peaks with an assumed prefactor, and are uncertain by about 15%. The largest misses, on diamond, are each for one mechanism. RPBE has no dispersion term, so can put a state that dispersion binds, as it does a large adsorbed molecule, far too high. The methods' agreement is therefore also counted without it."}], "members": [{"member": "H", "note": "Its own record lists a doubt.", "r²SCAN+rVV10": 1.75, "HSE06-D3(BJ)": 1.74, "rev-vdW-DF2": 1.36, "RPBE": 1.25, "ωB97M-V on a cluster": 1.85}, {"member": "none", "note": "Its own record lists a doubt.", "r²SCAN+rVV10": 1.58, "HSE06-D3(BJ)": 1.53, "rev-vdW-DF2": 1.19, "RPBE": 1.06}], "agreement": {"margin": 0.03, "all methods but RPBE and ωB97M-V on a cluster": {"on_each_member's_sign": {"agree": 2, "disagree": 0}, "on_each_pair's_order": {"agree": 1, "disagree": 0}}, "all methods": {"on_each_member's_sign": {"agree": 2, "disagree": 0}, "on_each_pair's_order": {"agree": 1, "disagree": 0}}, "HSE06-D3(BJ) against r²SCAN+rVV10": {"on_each_member's_sign": {"agree": 2, "disagree": 0}, "on_each_pair's_order": {"agree": 1, "disagree": 0}, "mean_difference": -0.03, "mean_absolute_difference_as_percent_of_the_mean_size": 1.8, "mean_absolute_difference_in_changes_between_members_as_percent_of_their_mean_size": 23.5}, "rev-vdW-DF2 against r²SCAN+rVV10": {"on_each_member's_sign": {"agree": 2, "disagree": 0}, "on_each_pair's_order": {"agree": 1, "disagree": 0}, "mean_difference": -0.39, "mean_absolute_difference_as_percent_of_the_mean_size": 23.4, "mean_absolute_difference_in_changes_between_members_as_percent_of_their_mean_size": 0.0}, "RPBE against r²SCAN+rVV10": {"on_each_member's_sign": {"agree": 2, "disagree": 0}, "on_each_pair's_order": {"agree": 1, "disagree": 0}, "mean_difference": -0.51, "mean_absolute_difference_as_percent_of_the_mean_size": 30.6, "mean_absolute_difference_in_changes_between_members_as_percent_of_their_mean_size": 11.8}}}]}